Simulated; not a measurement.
{"formula": "PdSn4Se3", "space_group": "Pm", "property": "Bader charges", "method": {"name": "r²SCAN+rVV10, with Bader's analysis of the density", "program": "our DFT code", "known_error": "In our tests on over 100 crystals, our DFT code's and VASP's mean charges of an element differed by 0.01 e in the median, and by about 0.3 e at most, in perchlorates, where our DFT code's match a calculation with all the electrons."}, "notes": ["Sites are numbered by element in the order of the structure's list, and are given only where an element's atoms differ by 0.05 e or more.", "A Bader charge is not an oxidation state: in a salt it's usually smaller, and in an alloy it also counts how the atoms share the space.", "Our own script averages the atoms' charges, and gives any maximum of the density on a bond between two like atoms of a non-metal or metalloid to those atoms.", "Electrons between the atoms, as in an electride, count as an atom's unless the density has a maximum there.", "The values leave out spin–orbit coupling."], "values": {"mean_charges_e": {"Pd": -0.64, "Sn": 0.82, "Se": -0.89}, "charges_of_unlike_sites_e": {"Sn1": 0.76, "Sn2": 0.96, "Sn3": 0.92, "Sn4": 0.65, "Se1": -0.86, "Se2": -0.92, "Se3": -0.88}, "mean_basin_volumes_Å3": {"Pd": 23.6, "Sn": 22.8, "Se": 27.8}}, "structure": {"cell": {"a": 4.124, "b": 4.065, "c": 11.997, "beta": 100.05}, "sites": [["Pd", "1a", 0, 0, 0], ["Sn", "1a", 0.1126, 0, 0.224], ["Sn", "1a", 0.8605, 0, 0.7712], ["Sn", "1b", 0.242, 0.5, 0.4989], ["Sn", "1b", 0.5082, 0.5, 0.0181], ["Se", "1a", 0.7757, 0, 0.5423], ["Se", "1b", 0.3697, 0.5, 0.7349], ["Se", "1b", 0.6257, 0.5, 0.2511]], "relaxed_in": "r²SCAN+rVV10", "starting_structure": "a calculated one from the Open Quantum Materials Database"}, "ground_state": {"method": "r²SCAN+rVV10", "program": "our DFT code", "energy_above_hull_meV_per_atom": 116, "magnetic_order": "none"}, "run_times": {"this_property": ["Our DFT code, r²SCAN+rVV10 single point with Bader charges (8 atoms, 432 k-points): 18 s on 16 vCPUs (AMD EPYC)."]}}